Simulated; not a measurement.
{"formula": "Rb2GeOSeS", "space_group": "C2/m", "property": "spin–orbit splittings at the band edges", "method": {"name": "r²SCAN with spin–orbit coupling", "program": "dft", "known_error": "In our tests on 11 semiconductors with no atom heavier than tellurium, r²SCAN's split-off energies were typically 5% under the measured ones (in Carrier and Wei, arXiv:cond-mat/0403409), while its gaps are usually too narrow, and its spin splittings have had only one test against measurement (Sakano et al., arXiv:1205.3005)."}, "notes": ["The bands, and so the gap, were made self-consistent with spin–orbit coupling, with no atom moved.", "The crystal has an inversion, which with time reversal keeps every level twofold, so no band's spins are split.", "Coordinates of k are in the reciprocal axes of the conventional cell.", "The remaining notes are on the crystal's structure and ground state.", "The gap in r²SCAN+rVV10 is typically 20 to 30% too narrow, by our tests."], "structure": {"cell": {"a": 13.493, "b": 6.695, "c": 9.654, "beta": 129.08}, "sites": [["Rb", "4i", 0.0697, 0, 0.3324], ["Rb", "4i", 0.2686, 0, 0.1641], ["Ge", "4i", 0.3934, 0, 0.832], ["O", "4g", 0, 0.308, 0], ["Se", "4i", 0.403, 0, 0.6041], ["S", "4i", 0.2097, 0, 0.7704]], "relaxed_in": "r²SCAN+rVV10", "starting_structure": "a calculated one from the Open Quantum Materials Database"}, "values": {"r²SCAN_gap_without_the_coupling_eV": 2.96, "r²SCAN_gap_with_the_coupling_eV": 2.94, "valence_top_at": "zone-boundary point k = (1, 0, 0)", "conduction_bottom_at": "Γ", "valence_spin_splitting_meV": 0, "valence_spin_splitting_coefficient_α_eV_Å": 0, "conduction_spin_splitting_meV": 0, "conduction_spin_splitting_coefficient_α_eV_Å": 0}, "ground_state": {"method": "r²SCAN+rVV10", "program": "dft", "energy_above_hull_meV_per_atom": 27, "magnetic_order": "none"}, "notes_on_the_results": {"notes": ["Without the coupling, neither edge is a threefold level that lies clear of the other bands, so no split-off energy is given."]}, "run_times": {"this_property": ["r²SCAN single point, 2 runs (12 atoms): 13 s (36 k-points) and 30 s (120 k-points) on 4 vCPUs (Intel Xeon).", "r²SCAN single point with band energies (12 atoms, 36 k-points, bands at 75 k-points): 6 s on 16 vCPUs (AMD EPYC).", "r²SCAN single point with band energies (12 atoms, 36 k-points, bands at 10 k-points): 20 s on 4 vCPUs (Intel Xeon).", "r²SCAN+SOC single point with band energies (12 atoms, 36 k-points, with a search for the band edges over many further k-points): 13 s on 16 vCPUs (Intel Xeon).", "Together these used 9.3 vCPU-minutes."]}}